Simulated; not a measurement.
{"formula": "Cu2ZnGeSe2S2", "space_group": "Fmm2", "property": "orbital make-up of the electronic states", "method": {"name": "r²SCAN, with Löwdin's projections of the states", "program": "our DFT code", "known_error": "In our tests on 61 crystals, our DFT code and VASP agreed within 0.05 eV on a centre and 1 point on a share nine times in ten, but another choice of orbitals often changes a share by 10 to 60% of itself, and typically moves a centre by 0.1 eV, or by 0.3 for an early metal's d and 0.7 for a metal's p."}, "notes": ["Our DFT code projects the states on free atoms' orbitals, made orthogonal by Löwdin's method, and our own script averages over energy, so counts and shares are approximate.", "A shell's centre is the mean energy of the middle 80% of its filled states, over all its element's atoms, and its marks are the means around their 10% and 90% points. Its count includes its share of the bonds, so a formally empty shell has one too.", "In our tests against measurement (in arXiv:1505.05245 and arXiv:2007.11150), r²SCAN put the d states of Zn and Cd 1.6 to 3.2 eV too high.", "Energies are from the valence-band top, and states are counted down to −12 eV, or −17 for Zn 3d, Ge 4s, Ge 4p, Se 4p and S 3p. A shell may have gaps between its marks, so its centre is a mean and needn't be a level. Weight in a distant band can pull a mark far out, and the centre too.", "The shares of the highest filled and the lowest empty state are means over any states that are degenerate with them. Those within 0.3 eV can differ, since a flatter band nearby can outweigh that state.", "The rest of the states lies in shells that aren't named, such as most elements' outer s, or in no orbital, as between the atoms. At the lowest empty state it is so large that the named shells are a poor description. Most metals' empty p shells aren't projected on, so their neighbours' counts and shares take in part of that weight.", "These states are calculated without spin–orbit coupling, which would split Se 4p.", "The remaining notes are on the crystal's structure and ground state.", "r²SCAN puts Cu's and Ag's filled d levels too high, so such a compound's gap is typically 0.6 to 1.1 eV too narrow, and can close."], "values": {"filled_shells": {"Cu 3d": {"electrons_per_atom": 9.8, "centre_eV": -2.08, "lower_mark_eV": -4.0, "upper_mark_eV": -0.9}, "Zn 3d": {"electrons_per_atom": 10.0, "centre_eV": -7.55, "lower_mark_eV": -7.7, "upper_mark_eV": -7.0}, "Ge 4s": {"electrons_per_atom": 1.3, "centre_eV": -10.62, "lower_mark_eV": -15.3, "upper_mark_eV": -5.7}, "Ge 4p": {"electrons_per_atom": 2.2, "centre_eV": null, "lower_mark_eV": null, "upper_mark_eV": -2.6}, "Se 4p": {"electrons_per_atom": 4.8, "centre_eV": -3.84, "lower_mark_eV": -6.6, "upper_mark_eV": -1.0}, "S 3p": {"electrons_per_atom": 4.8, "centre_eV": -4.45, "lower_mark_eV": -7.0, "upper_mark_eV": -1.3}}, "shares_within_0.3_eV_of_the_valence_band_top_percent": {"Cu 3d": 43, "Se 4p": 36, "S 3p": 16, "Ge 4p": 1, "the rest": 3}, "shares_within_0.3_eV_of_the_conduction_band_bottom_percent": {"Ge 4s": 26, "S 3p": 21, "Se 4p": 21, "Cu 3d": 6, "the rest": 25}, "shares_of_the_highest_filled_state_percent": {"Se 4p": 46, "Cu 3d": 39, "S 3p": 12, "Zn 3d": 1, "Ge 4p": 1, "the rest": 1}, "shares_of_the_lowest_empty_state_percent": {"Ge 4s": 21, "Se 4p": 19, "S 3p": 8, "Cu 3d": 6, "the rest": 47}}, "structure": {"cell": {"a": 7.619, "b": 7.723, "c": 10.919}, "sites": [["Cu", "8b", 0.25, 0.25, 0], ["Zn", "4a", 0, 0, 0.2289], ["Ge", "4a", 0, 0, 0.7338], ["Se", "8c", 0, 0.2466, 0.8647], ["S", "8d", 0.2404, 0, 0.6087]], "relaxed_in": "r²SCAN", "starting_structure": "a calculated one from the Materials Project"}, "ground_state": {"method": "r²SCAN", "program": "our DFT code", "energy_above_hull_meV_per_atom": 16, "magnetic_order": "none"}, "notes_on_the_results": {"notes": ["Part of Ge 4p lies far down, among the s bands, which pull its lower mark down to −14.2 eV, and can pull its centre too, which comes out at −6.92 eV, so neither is given as a value.", "The remaining notes are on the crystal's structure and ground state.", "Another structure of this formula, one from the Materials Project in space group Pmn2_1, lies 9 meV per atom below the crystal."]}, "run_times": {"this_property": ["Our DFT code, r²SCAN single point with density of states (8 atoms, 6×6×6 k-mesh, 12×12×12 k-mesh for the density of states): 31 s on 16 vCPUs (AMD EPYC)."]}}